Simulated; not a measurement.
{"formula": "CaPd2F8", "space_group": "C2/m", "property": "band gap", "method": {"name": "HSE06, without phonons or spin–orbit coupling", "program": "our DFT code", "known_error": "In our one test on a magnet of a 4d or 5d metal HSE06's gap was about 2 eV wider than the measured one, and in 44 magnetic insulators of 3d metals it missed by 0.7 eV on average."}, "notes": ["Whether the gap is direct is judged in the zone of the magnetic cell, which is twice as large as the crystal's primitive cell and folds its bands.", "Excitations within a partly filled d shell can absorb light far below this gap.", "The remaining notes are on the crystal's structure and ground state.", "r²SCAN can choose the wrong magnetic order, or give one to a crystal that really has none."], "values": {"band_gap_eV": 3.24, "gap_type": "indirect, but nearly direct", "least_direct_gap_eV": 3.26, "sizes_of_the_largest_moments_within_atomic_spheres_μB": {"Pd": 0.61}}, "structure": {"cell": {"a": 9.705, "b": 7.202, "c": 4.492, "beta": 93.79}, "sites": [["Ca", "2a", 0, 0, 0], ["Pd", "4i", 0.3821, 0, 0.7421], ["F", "4i", 0.1842, 0, 0.7299], ["F", "4i", 0.4102, 0, 0.2445], ["F", "8j", 0.1148, 0.2323, 0.2528]], "relaxed_in": "r²SCAN", "starting_structure": "a calculated one from the Alexandria database"}, "ground_state": {"method": "r²SCAN", "program": "our DFT code", "energy_above_hull_meV_per_atom": 69, "band_gap_eV": 1.45, "magnetic_order": "antiferromagnetic"}, "repeats": [{"of": "relaxation and ground state", "report": ["VASP relaxed CaPd₂F₈ again in r²SCAN, from our DFT code's structure but with its own starting spins, with VASP's own PAW files and energies of the elements. Our DFT code's values are in brackets.", "It has space group C2/m, with a = 9.715 Å (9.705 Å), b = 7.199 Å (7.202 Å), c = 4.494 Å (4.492 Å), β = 93.91° (93.79°), and no atom shifted by more than 0.008 Å within the cell.", "Formation energy: −2.180 eV per atom (−2.167).", "Volume: 14.25 Å³ per atom (14.24).", "Gap in HSE06: 3.28 eV (3.24).", "Gap in r²SCAN: 1.46 eV (1.45).", "Net moment: 0.00 μB per formula unit (0.00).", "Largest site moment: 0.54 μB (0.53).", "Magnetism: antiferromagnetic, with no net moment. Spins are parallel out to 3.15 Å, and opposed in all of the Pd–Pd pairs at 3.27 Å and in all at 4.49 Å. The spins form (001) layers 2.3 Å apart, two up and two down. The pairs that F bridges at over 140° are Pd–F–Pd at 4.49 Å (166°), all opposed. The moments within atomic spheres, whose radii are about 0.4 of each atom's shortest bond and so grow with it, are Pd ±0.54 μB.", "This is the lowest state found from 13 collinear starts. On the structure relaxed from parallel spins, rougher runs with fewer k-points give the states these energies in meV per Pd, by the share of Pd–Pd pairs that are opposed: this order (none at 3.22 Å, all at 3.42 Å, all at 4.55 Å and all at 4.76 Å), −98; all at 3.22 Å, none at 3.42 Å, all at 4.55 Å and none at 4.76 Å, −95; none at 3.22 Å, all at 3.42 Å, all at 4.55 Å and none at 4.76 Å, −95; all at 3.22 Å, none at 3.42 Å, all at 4.55 Å and all at 4.76 Å, −92; parallel, 0. With each relaxed and with the full k-points, this state lies 109 meV per Pd below parallel spins. The list leaves out further states, from −88 up."], "run_times": {"this_calculation": ["The learned potential PET-OMat, finite-difference Hessian to precondition DFT's relaxation, 3 runs: from 11 s (11 atoms) to 12 s (22 atoms) on 4 vCPUs (AMD EPYC), summing to 35 s."]}}, {"of": "a hybrid functional", "report": ["VASP repeated HSE06 on the ground state's structure, at the same band edges, and found a gap of 3.22 eV. It ran on a coarse k-mesh. Its gap is corrected by the change in our DFT code's from that mesh to a finer one, which is +0.22 eV and is included in that figure.", "Moments in HSE06: Pd 0.56 (0.53 before) μB, with a net moment of 0.00 μB per formula unit."], "run_times": {"this_calculation": ["Our DFT code, HSE06 single point with band energies (22 atoms, 3 k-points, bands at 3 k-points, spin-polarised): 28 s on 16 vCPUs (AMD EPYC)."]}}], "run_times": {"this_property": ["Our DFT code, HSE06 single point with band energies (22 atoms, 3×3×3 k-mesh, bands at 11 k-points, spin-polarised): 78 s on 16 vCPUs (AMD EPYC)."]}}